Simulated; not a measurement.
{"material": "P4/nmm ZrS(001) on I4₁md NbAs(001)", "family": "joints between two conductors", "design": {"substrate": "NbAs", "film": "ZrS", "fit": 1}, "method": "One abrupt interface between two stoichiometric slabs in vacuum, at 0 K, with the film strained to the substrate. Indices are on the axes of each space group's standard setting. Each crystal was relaxed beforehand in r²SCAN+rVV10 in VASP. The learned potential PET-MAD ranked its faces and endings, and with D3 chose the arrangement, and but for magnetic metals and some other magnets set the film's thinning and inner displacements and each slab's far face, which DFT holds as they are. On earlier builds of our DFT code (PAW, 480 eV, dipole correction), r²SCAN+rVV10 first relaxed up to 6 Å on each side of the interface, and the same atoms of each slab alone, for up to three pairs of endings. The reported pair is the one that then had the highest work of separation less the cost of its two cuts, which is the potential's less what the bare slabs gain in DFT. The (001) of NbAs is cut with its metal outermost. Wherever its bare slab's outer plane isn't yet wholly of As, the method starts that slab again with its outer bilayer slid and turned over, so that each Nb lies over an atom of As in the next bilayer, and each As over one of Nb. The film is then joined to the substrate again. PET-MAD, with D3, tries 48 placings of the two relaxed slabs as rigid bodies, and r²SCAN+rVV10 relaxes the best. That cell ends 0.40 J/m² above the first, so the first is reported. In the reported joined cell, NbAs's outer plane is still wholly of Nb. The other bare slab is the search's own, and may not be its lowest.", "check_against_measurements": {"summary": "The works were compared with published values for 30 pairs. The 6 pairs of solid elements, whose values rest on estimated surface energies, were 0.27 J/m² off (root mean square), but the 24 of a metal on a carbide, nitride or boride, mostly measured as liquid drops and then raised by 28% (the median by which the solid metals' calculated surface energies exceed their liquids' measured surface tensions), were 1.3 J/m² too high on average, and their differences hardly beat predicting none (1.15 against 1.26 J/m²). The work functions of 41 faces, nearly all of elements, were 0.31 eV off, and 0.11 eV too low on average. Works between other compounds, and the distance, are unchecked. About a fifth of the library was added after this comparison: most of its magnets, ordered alloys and semimetals, every crystal of over 24 atoms, and those with Pr, Nd or a noble gas.", "properties": {"work of separation": {"bar": "missed, with an error in a change of 1.18 J/m², against a bar of 0.45 and 1.44 for predicting no change", "least_change_taken_as_resolved": "1.45 J/m²"}, "contact potential": {"bar": "missed, with an error in a change of 0.41 eV, against a bar of 0.30 and 0.82 for predicting no change", "least_change_taken_as_resolved": "0.45 eV"}}}, "warnings": ["Nothing tests how far the two crystals would react in time, or whether this interface could be grown. Other faces, endings or oxygen contents can give very different values."], "caution": "Some of these results are doubtful; see the notes after them.", "substrate": {"formula": "NbAs", "space_group": "I4_1md", "lattice_lengths_A": [3.454, 3.454, 11.718], "face": "(001)", "cells_in_the_ending": 1, "outer_planes_before_relaxing": "Nb, As at 1.0 Å, Nb at 2.9 Å", "on_the_relaxed_bare_face": "each element's outermost atom lies at a depth of 0.0 Å for As and 1.0 Å for Nb", "bare_work_function_eV": 4.47}, "film": {"formula": "ZrS", "space_group": "P4/nmm", "lattice_lengths_A": [3.592, 3.592, 5.526], "face": "(001)", "cells_in_the_ending": 1, "outer_planes_before_relaxing": "S, Zr at 0.6 Å, Zr at 2.7 Å", "on_the_relaxed_bare_face": "each element's outermost atom lies at a depth of 0.0 Å for S and 0.9 Å for Zr", "note": "The lattice lengths are the unstrained crystal's, and the bare levels the strained film's.", "bare_work_function_eV": 3.48}, "fit": "1 cell of ZrS(001) on 1 of NbAs(001), with [010] along [010], in 11.9 Å² and 20 atoms; the film is strained by −3.9% and −3.9% in the plane and +5.2% along its normal", "values": {"work_of_separation_J_per_m2": 1.51, "shortest_distance_across_A": 2.55, "contact_potential_eV": -0.99}, "standard_errors": {}, "definitions": {"work_of_separation_J_per_m2": "The energy to part the interface into two relaxed slabs, with the film still strained.", "shortest_distance_across_A": "The shortest distance between an atom of the substrate and one of the film.", "contact_potential_eV": "The film's work function less the substrate's, on the bare faces that join."}, "search": ["the learned potential PET-MAD, with D3's dispersion, relaxed 32 placings, and has a work of separation of 3.23 J/m² for this one, against its own bare slabs", "NbAs ends, before relaxing and in one cell of its face, in Nb, As at 1.0 Å, Nb at 2.9 Å", "ZrS ends, before relaxing and in one cell of its face, in S, Zr at 0.6 Å, Zr at 2.7 Å"], "other_endings": [], "bonding": "shortest distance across 2.55 Å (S–Nb, the film's atom first); contacts within 1.17 times their covalent radii and 0.7 Å of both atoms' shortest: S–Nb 16.8 per nm² at 2.55 Å, Zr–Nb 16.8 per nm² at 3.24 Å", "structure": {"cell_A": [[3.454, 0.0, 0.0], [0.0, 3.454, 0.0], [0.0, 0.0, 40.32]], "symbols": "As Nb As Nb As Nb As Nb S Zr Zr S S Zr Zr S S Zr Zr S", "substrate_atoms": 8, "positions_from_the_learned_potential_A": [[1.72, 1.72, 6.66], [0.0, 3.45, 7.58], [0.0, 1.72, 9.58], [1.73, 3.45, 10.56], [3.45, 3.45, 12.51], [1.73, 1.73, 13.46], [1.72, 3.45, 15.41], [3.45, 1.73, 16.34], [3.45, 0.0, 33.66], [1.72, 1.73, 32.84], [3.45, 0.0, 30.94], [1.73, 1.73, 30.11], [3.45, 0.0, 27.71], [1.72, 1.73, 26.94], [3.45, 0.01, 24.94], [1.72, 1.73, 24.17], [3.45, 0.0, 21.83], [1.72, 1.73, 21.03], [3.45, 0.0, 19.04], [1.72, 1.73, 18.25]], "relaxed_positions_A": [[1.72, 1.72, 6.66], [0.0, 3.45, 7.58], [0.0, 1.72, 9.58], [1.73, 3.45, 10.56], [3.45, 3.45, 12.52], [1.73, 1.72, 13.48], [1.73, 3.45, 15.44], [3.45, 1.72, 16.44], [3.45, -0.01, 33.69], [1.72, 1.72, 32.87], [3.45, -0.01, 30.97], [1.73, 1.72, 30.14], [3.45, -0.0, 27.74], [1.72, 1.72, 26.97], [3.45, -0.0, 24.97], [1.72, 1.73, 24.2], [3.45, -0.0, 22.01], [1.73, 1.72, 21.23], [3.45, -0.0, 19.17], [1.73, 1.72, 18.31]], "largest_force_eV_per_A": 0.078}, "notes_on_the_results": {"warnings": ["Alone, the slab of NbAs has rearranged, moving an atom of Nb by 2.1 Å. Its bare levels are that slab's, and the work is measured against it.", "The new slab is one more start, and not a search of the face's reconstructions, and the second joined cell is one more placing. A lower joined cell would have a higher work, and could have another line-up and dipole. The comparison with measurements had each search's own bare slabs and joined cell, so it doesn't test a work that is found this way."]}, "run_times": ["structure search with the learned potential PET-MAD and D3 (20 atoms): 75 s on 16 vCPUs (Intel Xeon).", "r²SCAN+rVV10 relaxation of a slab in our DFT code, 3 runs (8 to 20 atoms): 28 to 77 s each on 16 vCPUs (AMD EPYC).", "r²SCAN+rVV10 single point of a slab in our DFT code, 3 runs (8 to 20 atoms): 9 to 21 s each on 16 vCPUs (AMD EPYC, Intel Xeon).", "r²SCAN+rVV10 single point of a slab in our DFT code, 5 runs (8 to 20 atoms): 18 to 53 s each on 8 vCPUs (AMD EPYC, Intel Xeon).", "r²SCAN+rVV10 relaxation of a slab in our DFT code, 2 runs (8 to 20 atoms): 40 to 69 s each on 8 vCPUs (Intel Xeon).", "search of a film's placings with the learned potential PET-MAD and D3 (20 atoms): 54 s on 16 vCPUs (AMD EPYC)."]}